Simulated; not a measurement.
{"formula": "Ag2Au3Sn2", "space_group": "P-1", "property": "Mössbauer parameters", "of": {"nucleus": "119Sn"}, "method": {"name": "r²SCAN", "program": "dft", "known_error": "In our tests its isomer shifts missed 27 measured ones by 0.12 mm/s on average, and its splittings were typically a quarter off, and too large for tin(II)."}, "notes": ["The parameters are for atoms at rest. Velocities are for the γ ray of 23.87 keV. The splitting has the sign of eQVzz, for the excited level's tabulated quadrupole moment Q of −132 mb (Stone, IAEA, INDC(NDS)-0833, 2021).", "The isomer shift is against CaSnO₃ or SnO₂, from the density at the nucleus by a straight line that is fitted to the measured shifts of 27 sites. How well it ranks similar crystals hasn't been tested.", "Spin–orbit coupling is left out, which can move the gradients at and beside Au and Sn. In our tests it moved some heavy elements' by next to nothing, and Bi's in Bi₂Se₃ by over half."], "structure": {"cell": {"a": 4.371, "b": 4.907, "c": 7.139, "alpha": 82.78, "beta": 80.75, "gamma": 68.81}, "sites": [["Ag", "2i", 0.164, 0.7062, 0.4422], ["Au", "1a", 0, 0, 0], ["Au", "2i", 0.26, 0.4388, 0.833], ["Sn", "2i", 0.3923, 0.1595, 0.2474]], "relaxed_in": "r²SCAN", "starting_structure": "a calculated one from the Alexandria database"}, "values": {"sites": {"Sn": {"isomer_shift_mm_per_s": 2.22, "quadrupole_splitting_mm_per_s": -1.33, "Vzz_1e21_V_per_m2": 15.9, "asymmetry": 0.22, "Vzz_axis": "at 79° to its shortest bond (to Au)"}}}, "ground_state": {"method": "r²SCAN", "program": "dft", "energy_above_hull_meV_per_atom": 104, "magnetic_order": "none"}, "notes_on_the_results": {"notes": ["By Löwdin's projections, Sn's valence shell holds 1.68 s and 2.97 p electrons, of which the p orbital along the axis of Vzz holds 0.86 electrons, and the two across it 1.06 each on average. These counts move charge from anions to cations, so they compare only between sites with like neighbours, and to about 0.03 electron. In our tests an imbalance of under 0.2 electron followed the gradient poorly. In a few test crystals an s electron was worth about +3.6 mm/s of shift, and a p electron −0.4."]}, "run_times": {"this_property": ["r²SCAN single point with electric field gradients, 2 runs (7 atoms): 71 s (1,440 k-points) and 73 s (2,964 k-points) on 16 vCPUs (Intel Xeon).", "r²SCAN single point (7 atoms, 600 k-points): 30 s on 16 vCPUs (Intel Xeon).", "Together these used 46 vCPU-minutes."]}}